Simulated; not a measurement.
{"formula": "Ba2ScTaS6", "space_group": "P2_1/c", "property": "dielectric response", "method": {"name": "r²SCAN perturbation theory, at 0 K", "program": "dft", "known_error": "In our tests against measurements, in r²SCAN, electronic permittivities over 5, in transition metals' compounds, were typically 16% too high (12 crystals), and static ones over 40 were from 6 to 130% too high, the largest worst (8, mostly measured at room temperature)."}, "notes": ["In our tests on crystals that have gaps under 1.5 eV and no Pb or Bi, the electronic permittivity was up to 40% off.", "The indices and the reflectance, at normal incidence, hold well below the gap and above the vibrations, and the polarisability is by Clausius and Mossotti's relation. A single permittivity is a mean over directions, and the single index and the reflectance follow from the mean electronic permittivity. The principal indices are listed lowest first, and the birefringence is their spread.", "Tensors have x along a and y in the plane of a and b, and a Born tensor is that of the atom at its site's listed position, with a row for each direction of the field. An element's sites are numbered in the structure's order.", "The listed frequencies are harmonic, at Γ and transverse, with each degenerate set given once. Stability away from Γ wasn't calculated.", "The values leave out spin–orbit coupling."], "caution": "Some of these results are doubtful; see the notes after them.", "structure": {"cell": {"a": 6.964, "b": 6.979, "c": 12.07, "beta": 125.14}, "sites": [["Ba", "4e", 0.2567, 0.0372, 0.7497], ["Sc", "2a", 0, 0, 0], ["Ta", "2d", 0.5, 0, 0.5], ["S", "4e", 0.2014, 0.0016, 0.2559], ["S", "4e", 0.2531, 0.712, 0.0289], ["S", "4e", 0.3163, 0.2224, 0.0278]], "relaxed_in": "r²SCAN", "starting_structure": "a calculated one from the Open Quantum Materials Database"}, "values": {"static_permittivity": 94.4, "electronic_permittivity": 9.1, "ionic_permittivity": 85.3, "refractive_index": 3.02, "principal_refractive_indices": [3.001, 3.024, 3.027], "birefringence": 0.025, "reflectance_below_the_gap": 0.252, "electronic_polarisability_Å3_per_formula_unit": 41.8, "static_permittivity_tensor": [[94.4, 0, -4.7], [0, 89.5, 0], [-4.7, 0, 99.2]], "electronic_permittivity_tensor": [[9.03, 0, -0.05], [0, 9.14, 0], [-0.05, 0, 9.14]], "born_charges_e": [{"site": "Ba", "mean": 2.74, "tensor": [[2.76, -0.2, -0.08], [-0.19, 2.73, 0.09], [0.04, 0.12, 2.74]]}, {"site": "Sc", "mean": 6.1, "tensor": [[6.07, -0.55, 0.73], [0.53, 6.07, -0.04], [-0.63, 0.01, 6.16]]}, {"site": "Ta", "mean": 9.18, "tensor": [[9.09, -0.65, -0.82], [0.42, 9.2, -0.02], [0.6, 0.02, 9.24]]}, {"site": "S1", "mean": -3.46, "tensor": [[-2.22, 0.02, -0.23], [-0.13, -2.02, 0.05], [-0.33, 0.05, -6.15]]}, {"site": "S2", "mean": -3.45, "tensor": [[-4.28, 1.91, 0.14], [2.03, -3.91, -0.15], [0.19, -0.08, -2.15]]}, {"site": "S3", "mean": -3.47, "tensor": [[-3.84, -1.98, 0.22], [-2.03, -4.43, 0.23], [0.12, 0.17, -2.14]]}], "infrared_active_frequencies_cm-1": [39, 42, 51, 57, 58, 59, 67, 75, 76, 108, 111, 115, 122, 132, 139, 141, 153, 158, 166, 181, 182, 227, 228, 229, 234, 235, 253, 289, 291, 296, 298, 303, 305], "permittivity_that_each_adds": [7.19, 0.14, 3.33, 12.9, 1.92, 12.7, 5.96, 3.16, 2.33, 10.2, 9.45, 9.63, 0.35, 1.59, 0.11, 0.06, 0.01, 0.33, 0.39, 0.02, 0.01, 0.11, 0.14, 0.14, 0.04, 0.0, 0.01, 0.1, 0.03, 1.04, 0.01, 0.95, 0.93], "other_optical_frequencies_cm-1": [51, 60, 75, 76, 76, 78, 86, 95, 111, 134, 151, 163, 191, 201, 218, 222, 227, 234, 274, 276, 293, 384, 417, 433], "highest_polar_longitudinal_frequency_cm-1": 390}, "ground_state": {"method": "r²SCAN", "program": "dft", "energy_above_hull_meV_per_atom": 19, "magnetic_order": "none"}, "notes_on_the_results": {"notes": ["The least direct gap is only 1.11 eV in r²SCAN, whose gaps are usually too narrow, so the electronic permittivity and the figures that grow with it may be too large. In our tests r²SCAN's ε∞ was 7% above measurement in GaAs, but 29% in Cu₂O, whose band edge has d states.", "Of the 85.3 that the ions add to the mean permittivity, 12.9 comes from the vibration at 57 cm⁻¹ (kinetic energy 42% Ta, 40% Ba and 12% Sc), 12.7 from that at 59 cm⁻¹ (43% Ba, 38% Ta and 11% Sc) and 10.2 from that at 108 cm⁻¹ (67% S and 32% Ba). The lowest vibration that adds 0.1 or more is at 39 cm⁻¹ (64% Ta, 19% Ba and 12% Sc), and adds 7.19. The polar vibrations' mean frequency, weighted by what each adds and taken over inverse squares, is 67 cm⁻¹.", "The lowest optical vibration's kinetic energy is 64% Ta, 19% Ba and 12% Sc, and the highest one's 100% S.", "The structure's symmetry forbids piezoelectricity.", "The remaining notes are on the crystal's structure and ground state.", "At its size, the gap in r²SCAN is typically 20 to 40% too narrow, by our tests, and can be under half the real one."]}, "run_times": {"this_property": ["r²SCAN DFPT Γ-point phonons, permittivity and Born charges with their ground state (20 atoms, 60 k-points, 120-point k-mesh for the density and further k-points of its own for the field's response): 5.4 min on 16 vCPUs (Intel Xeon).", "r²SCAN DFPT Γ-point phonons with their ground state (20 atoms, 200 k-points): 4.3 min on 16 vCPUs (Intel Xeon).", "Together these used 2.6 vCPU-hours."]}}